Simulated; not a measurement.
{"material": "amorphous Al₅₉Si₂₂La₁₉ oxide", "nominal_atomic_percent": {"Al": 22.61, "La": 7.28, "O": 61.69, "Si": 8.43}, "how_its_cells_were_made": "The learned potential PET-MAD-S 1.6 cooled 6 melts of about 100 atoms (starting temperature 3600 to 4200 K) at 80 to 92 K/ps, with its pressure corrected to DFT's, to 45% of their starting temperature, and then to 300 K in a few ps. VASP, in r²SCAN+rVV10 without spin, then relaxed each glass's atoms and volume at 0 K. Springs kept the hot anions from pairing. So fast a quench leaves more disorder than a real glass has, and the composition may really crystallise or unmix.", "cell": "Number 2 of 6. One cell's values scatter about the glass's.", "atoms_in_the_cell": {"Al": 22, "La": 8, "O": 61, "Si": 8}, "structure": {"method": "A learned potential's quench, last relaxed in r²SCAN+rVV10 by our DFT code.", "cubic_cell_side_angstrom": 10.927, "positions_angstrom": {"Al": [[6.86, 4.8, 2.44], [9.74, 2.36, 6.9], [2.81, 8.52, 1.56], [8.05, 2.86, 1.33], [9.52, 6.31, 3.45], [1.34, 7.06, 8.62], [10.91, 1.85, 3.84], [8.18, 6.42, 0.53], [6.31, 2.41, 3.84], [4.64, 3.06, 6.75], [8.29, 4.92, 8.34], [2.78, 0.08, 3.25], [0.85, 8.3, 3.78], [6.95, 2.09, 8.35], [0.75, 0.23, 7.98], [2.52, 1.1, 5.67], [2.14, 5.41, 4.85], [9.7, 8.98, 1.62], [4.57, 4.47, 4.07], [10.73, 5.23, 6.7], [1.16, 9.73, 10.55], [5.49, 8.36, 0.34]], "La": [[6.26, 7.99, 3.31], [3.97, 0.34, 10.03], [3.16, 8.93, 5.85], [1.86, 3.41, 8.59], [9.17, 8.37, 9.07], [5.51, 5.17, 10.11], [3.0, 2.94, 1.66], [6.41, 10.64, 6.37]], "O": [[5.51, 3.35, 5.24], [2.0, 5.87, 9.73], [3.33, 0.69, 1.74], [8.26, 9.67, 2.59], [10.7, 5.14, 2.92], [7.59, 1.22, 1.05], [3.9, 5.66, 5.48], [6.04, 10.02, 0.27], [5.04, 3.1, 2.85], [3.67, 5.14, 0.63], [6.94, 8.9, 8.08], [1.78, 7.09, 4.57], [4.51, 8.29, 1.79], [0.73, 8.54, 9.3], [1.55, 1.06, 4.17], [6.85, 4.15, 0.78], [1.13, 4.52, 0.73], [9.92, 5.96, 5.31], [5.0, 7.76, 9.71], [9.18, 8.24, 6.48], [3.36, 2.56, 10.07], [7.9, 6.07, 7.08], [6.99, 3.8, 8.68], [5.42, 8.94, 5.16], [0.34, 9.33, 5.11], [10.25, 10.27, 7.4], [6.56, 0.99, 9.64], [5.68, 5.65, 3.37], [6.52, 7.01, 0.71], [8.21, 1.58, 7.27], [2.84, 4.37, 3.65], [2.22, 9.29, 3.1], [10.27, 2.5, 5.29], [4.49, 9.58, 7.82], [1.47, 0.24, 9.56], [8.58, 10.21, 10.37], [0.62, 2.74, 2.45], [10.29, 7.88, 2.98], [4.22, 4.56, 7.81], [8.26, 5.9, 2.23], [9.66, 4.07, 7.56], [8.21, 5.93, 9.77], [2.72, 6.97, 7.46], [5.47, 1.72, 7.46], [3.77, 0.19, 4.77], [2.84, 9.4, 0.06], [2.03, 10.82, 6.83], [7.64, 3.31, 3.07], [0.2, 9.75, 1.04], [0.25, 1.9, 7.84], [1.9, 7.06, 1.29], [6.97, 0.77, 4.02], [10.8, 6.45, 7.94], [9.57, 3.6, 0.92], [9.24, 7.76, 0.45], [8.02, 7.05, 4.46], [5.26, 6.96, 7.34], [1.38, 4.72, 6.28], [3.0, 2.5, 6.57], [8.74, 10.33, 5.13], [9.63, 0.9, 3.12]], "Si": [[10.86, 4.04, 1.78], [3.98, 6.01, 7.06], [9.95, 9.6, 5.97], [8.64, 6.83, 5.91], [2.19, 5.76, 0.41], [7.3, 0.12, 10.83], [8.41, 0.02, 3.6], [5.45, 8.33, 8.26]]}}, "density": {"method": "The volume that VASP's r²SCAN+rVV10 gave after the learned potential's quench.", "known_error": "It was 4% from the measured density (root mean square) in 45 oxide glasses and dense films.", "g_per_cm3": 3.7}, "thermal_conductivity": {"method": "Calculated by the harmonic theory of Allen and Feldman, in r²SCAN+rVV10 without spin, by our plane-wave PAW DFT code. That relaxed the cell's atoms again at its volume, to 0.003 eV/Å, and found its force constants by perturbation theory, at 500 eV and Γ. They were interpolated to 4×4×4 wavevectors, with the long-ranged forces of the Born charges. A mode's diffusivity sums its couplings to the others by the heat flux, and we gave that sum's delta function a Gaussian's standard deviation of 1.3 meV, which is four spacings of the lower half of the modes. The modes have Bose–Einstein statistics, and the structure is frozen at every temperature. Anharmonicity, the long free paths of sound waves, any electrons' heat and a film's interfaces are left out.", "known_error": "It usually reads low, and it failed its check on films. For about 55 bulk oxide glasses at room temperature, it gave a median 0.8 of the measured value, and 0.65 to 1.1 for eight in ten. About a quarter of those were measured as diffusivities, which we multiplied by our own heat capacities. For 19 oxide and nitride films the median was 0.8 too, but that range was 0.5 to 1.6, and it predicted the changes between one laboratory's films no better than assuming none. In–Zn and In–Ga–Zn oxides read 0.45 to 0.75, and no oxide of Hf or Zr could be checked. Other temperatures are nearly unchecked, and the cold values can be much lower still, as Si₃N₄'s was at 100 K.", "at_300_k_w_per_m_k": 0.926, "along_x_y_and_z_at_300_k_w_per_m_k": [0.874, 0.963, 0.941], "by_temperature_w_per_m_k": {"100 K": 0.435, "150 K": 0.624, "200 K": 0.759, "250 K": 0.855, "300 K": 0.926, "400 K": 1.02, "500 K": 1.07, "600 K": 1.1}}, "dielectric_response": {"method": "Perturbation theory in r²SCAN+rVV10 by our DFT code, on a shifted 2×2×2 mesh, with the ions' part from the harmonic modes at Γ. One soft mode can dominate that part in a cell.", "known_error": "These weren't themselves checked against measurements. In 356 oxide cells both constants were a median 2% above those of a method in VASP, whose static constant erred by about 25% against measured oxides. That one was 1.6 to 1.8 times too high for five of nine films with much La or Zr, and only 0.4 to 0.6 of the four highest measured constants, those of Nb₂O₅, SrTa₂O₆, LaLuO₃ and a bismuth borate.", "electronic_dielectric_constant": 2.92, "static_dielectric_constant": 10.5, "mean_born_charges_e": {"Al": 2.69, "La": 3.93, "O": -1.9, "Si": 3.19}}, "run_times": ["r²SCAN+rVV10 relaxation, perturbation theory with a field and Allen–Feldman sums in our DFT code (99 atoms): 396 s on 16 vCPUs (AMD EPYC)."]}